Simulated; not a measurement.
{"formula": "BaSr3Al8", "space_group": "R3m", "property": "optical response and colour of a metal", "method": {"name": "r²SCAN", "program": "dft", "known_error": "In our tests on 21 metals, its reflectance near 633 nm missed the measured one by 4 percentage points in the median, but by 19 to 28 in copper, TiN and AuAl₂, and in an earlier test by 38 in VN."}, "notes": ["The spectrum is that of independent particles, without local fields or spin–orbit coupling. The free electrons' damping isn't calculated, but taken as 0.1 eV. The transitions between bands are smeared by 0.1 eV, and their lifetimes, which would smooth peaks and dips, are left out.", "A reflectance is a flat surface's at normal incidence, and the colour is that of its mirror reflection in daylight. They and ε are means over polarisations. The film is free-standing and has that mean ε, and the sunlight is AM1.5G. The sphere is far smaller than the wavelength, and a value for a range is a mean over photon energy.", "The lowest plasmon is taken as the first energy at which ε₁ rises through zero with an ε₂ under 2, or under 5 if that zero is sharp. The strongest peak of energy loss can lie far higher. Over 8 eV ε₁ often grazes zero, so the plasmon can be many eV wide, and another zero could have counted. Its energy hasn't been tested against measurement."], "structure": {"cell": {"a": 5.887, "c": 28.841}, "sites": [["Ba", "3a", 0, 0, 0], ["Sr", "3a", 0, 0, 0.125], ["Sr", "3a", 0, 0, 0.5003], ["Sr", "3a", 0, 0, 0.6252], ["Al", "3a", 0, 0, 0.3129], ["Al", "3a", 0, 0, 0.8122], ["Al", "9b", 0.1664, 0.8336, 0.3972], ["Al", "9b", 0.1668, 0.8332, 0.8947]], "relaxed_in": "r²SCAN", "starting_structure": "a calculated one from the Alexandria database"}, "values": {"unscreened_plasma_energy_of_free_electrons_eV": 4.8, "least_unscreened_plasma_energy_over_polarisations_eV": 4.67, "polarisation_of_plasmon_and_onset": "none, as they are those of the mean ε", "lowest_plasmon_eV": 12.04, "interband_onset_eV": null, "reflectance_percent": {"450 nm": 56, "550 nm": 56, "633 nm": 63, "650 nm": 64}, "permittivity_at_633_nm": {"ε1": -8.8, "ε2": 17}, "interband_ε2": {"0.5 eV": 80, "0.75 eV": 49, "1 eV": 28, "1.25 eV": 21, "1.5 eV": 30, "2 eV": 16, "3 eV": 11, "5 eV": 4.8}, "plasmonic_quality_−ε1/ε2_at_633_nm": 0.51, "colour_CIELAB": {"L*": 81, "a*": 4, "b*": 1, "C*": 4}, "sunlight_absorbed_by_an_opaque_piece_percent": 35, "daylight_through_a_10_nm_film_percent": 27, "width_of_hyperbolic_range_eV": 0.0, "absorption_of_a_small_sphere_in_water_um2_per_um3": {"400 to 700 nm": 18, "700 to 1350 nm": 5.0}, "mean_interband_ε2_from_800_to_2500_nm": 38}, "ground_state": {"method": "r²SCAN", "program": "dft", "energy_above_hull_meV_per_atom": 37, "magnetic_order": "none"}, "notes_on_the_results": {"notes": ["The free electrons' plasma energy is 4.80 eV (4.9 across c and 4.7 along c). With the transitions between bands, the lowest plasmon lies at 12.04 eV, where the mean ε₁ rises through zero and ε₂, with the free electrons' part, is 0.20.", "Up to 8 eV, the mean ε₂ of the transitions between bands has a local peak of 30 at 1.5 eV. It is already over 1 at 0.3 eV, the lowest energy that is looked at, so no onset is given. A clear window, in which it stays under 1 just above the plasmon, is looked for only where the plasmon lies under 5 eV.", "The absorption of a small sphere of it in water has no strong, clear peak between 0.5 and 5 eV, but rises to 84 μm² per μm³ by 5 eV. The sphere's plasmon needs ε₁ near −3.5 and a small ε₂."]}, "run_times": {"this_property": ["r²SCAN single point with independent-particle optics (12 atoms, 242 k-points, 121-point k-mesh for the optics, 137 bands, k·p interpolation between the k-points): 81 s on 4 vCPUs (AMD EPYC)."]}}